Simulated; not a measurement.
{"material": "amorphous Al₄₉P₃₀B₂₁ oxide", "nominal_atomic_percent": {"Al": 17.5, "B": 7.5, "O": 64.29, "P": 10.71}, "how_its_cells_were_made": "The learned potential PET-MAD-S 1.6 cooled 6 melts of about 101 atoms (starting temperature 3500 to 4500 K) at 97 to 120 K/ps, with its pressure corrected to DFT's, to 45% of their starting temperature, and then to 300 K in a few ps. VASP, in r²SCAN+rVV10 without spin, then relaxed each glass's atoms and volume at 0 K. Springs kept the hot anions from pairing. So fast a quench leaves more disorder than a real glass has, and the composition may really crystallise or unmix.", "cell": "Number 2 of 6. One cell's values scatter about the glass's.", "atoms_in_the_cell": {"Al": 17, "B": 8, "O": 65, "P": 11}, "structure": {"method": "A learned potential's quench, last relaxed in r²SCAN+rVV10 by our DFT code.", "cubic_cell_side_angstrom": 10.7, "positions_angstrom": {"Al": [[8.98, 6.69, 4.24], [9.36, 0.18, 0.59], [5.75, 9.35, 4.08], [0.59, 2.78, 2.96], [2.43, 7.48, 1.77], [10.08, 1.02, 5.08], [5.26, 9.43, 9.35], [7.67, 4.9, 6.24], [8.49, 1.62, 9.2], [0.13, 4.39, 5.55], [9.12, 6.77, 9.92], [1.17, 0.28, 2.66], [0.74, 1.3, 7.64], [2.35, 6.76, 6.34], [2.75, 4.17, 4.65], [3.55, 4.73, 9.64], [3.39, 2.53, 1.56]], "B": [[5.93, 3.32, 2.31], [6.34, 7.72, 1.98], [8.81, 9.44, 8.59], [5.75, 4.65, 4.32], [9.17, 2.86, 7.01], [5.05, 5.92, 6.31], [2.71, 4.79, 1.74], [9.9, 3.16, 0.68]], "O": [[2.25, 8.3, 5.57], [9.74, 7.14, 0.81], [9.64, 3.7, 3.26], [2.92, 4.01, 2.85], [5.4, 4.35, 3.03], [9.33, 2.05, 0.01], [10.18, 5.62, 9.16], [1.75, 5.5, 5.26], [7.34, 3.29, 2.25], [0.56, 0.41, 0.89], [1.92, 5.14, 9.22], [10.05, 7.6, 3.23], [6.9, 1.39, 6.43], [5.45, 10.33, 0.18], [1.22, 8.35, 9.56], [4.59, 1.49, 7.51], [3.31, 7.8, 0.28], [1.05, 6.72, 7.51], [3.61, 9.06, 8.86], [5.04, 5.61, 9.84], [0.98, 0.54, 9.21], [6.33, 5.92, 6.76], [1.82, 9.91, 3.79], [7.65, 0.46, 1.07], [0.41, 3.1, 1.22], [1.14, 3.31, 4.55], [3.28, 4.17, 0.63], [8.9, 10.41, 4.9], [2.64, 1.8, 0.0], [9.32, 5.44, 5.44], [8.3, 3.79, 7.42], [9.72, 1.99, 7.99], [2.2, 1.67, 2.56], [5.14, 2.42, 1.71], [5.87, 10.47, 2.7], [9.07, 4.28, 0.92], [8.92, 8.21, 9.02], [0.47, 4.3, 7.32], [8.61, 7.95, 5.44], [3.96, 6.44, 6.93], [9.66, 2.71, 5.74], [1.95, 5.86, 1.74], [2.23, 2.2, 7.68], [8.19, 5.7, 2.88], [3.21, 7.91, 3.25], [9.51, 9.49, 1.67], [6.9, 4.23, 4.84], [6.78, 1.81, 8.9], [8.91, 10.55, 9.49], [4.15, 9.65, 4.71], [1.01, 8.5, 1.68], [4.07, 3.74, 8.29], [5.91, 6.68, 1.16], [6.99, 8.76, 1.29], [7.52, 6.02, 10.07], [6.71, 9.47, 5.52], [0.53, 0.47, 6.21], [6.01, 7.9, 9.6], [6.13, 7.81, 3.29], [4.74, 5.32, 5.02], [8.56, 9.76, 7.25], [2.6, 10.1, 0.11], [6.0, 10.33, 8.08], [3.63, 3.14, 5.85], [10.53, 1.17, 3.37]], "P": [[0.73, 5.46, 8.31], [8.53, 4.29, 2.41], [2.86, 8.95, 4.35], [8.2, 9.38, 5.77], [1.71, 0.63, 10.52], [6.12, 6.56, 10.29], [6.15, 1.1, 7.65], [3.6, 2.69, 7.3], [6.47, 10.25, 1.32], [10.22, 8.15, 1.82], [2.59, 8.7, 9.94]]}}, "density": {"method": "The volume that VASP's r²SCAN+rVV10 gave after the learned potential's quench.", "known_error": "It was 4% from the measured density (root mean square) in 45 oxide glasses and dense films.", "g_per_cm3": 2.61}, "thermal_conductivity": {"method": "Calculated by the harmonic theory of Allen and Feldman, in r²SCAN+rVV10 without spin, by our plane-wave PAW DFT code. That relaxed the cell's atoms again at its volume, to 0.003 eV/Å, and found its force constants by perturbation theory, at 500 eV and Γ. They were interpolated to 4×4×4 wavevectors, with the long-ranged forces of the Born charges. A mode's diffusivity sums its couplings to the others by the heat flux, and we gave that sum's delta function a Gaussian's standard deviation of 1.6 meV, which is four spacings of the lower half of the modes. The modes have Bose–Einstein statistics, and the structure is frozen at every temperature. Anharmonicity, the long free paths of sound waves, any electrons' heat and a film's interfaces are left out.", "known_error": "It usually reads low, and it failed its check on films. For about 55 bulk oxide glasses at room temperature, it gave a median 0.8 of the measured value, and 0.65 to 1.1 for eight in ten. About a quarter of those were measured as diffusivities, which we multiplied by our own heat capacities. For 19 oxide and nitride films the median was 0.8 too, but that range was 0.5 to 1.6, and it predicted the changes between one laboratory's films no better than assuming none. In–Zn and In–Ga–Zn oxides read 0.45 to 0.75, and no oxide of Hf or Zr could be checked. Other temperatures are nearly unchecked, and the cold values can be much lower still, as Si₃N₄'s was at 100 K.", "cautions": ["Some of these results are doubtful; see the notes after them."], "at_300_k_w_per_m_k": 0.835, "along_x_y_and_z_at_300_k_w_per_m_k": [0.934, 0.755, 0.815], "by_temperature_w_per_m_k": {"100 K": 0.419, "150 K": 0.576, "200 K": 0.689, "250 K": 0.772, "300 K": 0.835, "400 K": 0.921, "500 K": 0.975, "600 K": 1.01}, "notes_on_the_results": {"cautions": ["In this cell, some interpolated modes away from Γ are imaginary, and are left out."]}}, "dielectric_response": {"method": "Perturbation theory in r²SCAN+rVV10 by our DFT code, on a shifted 2×2×2 mesh, with the ions' part from the harmonic modes at Γ. One soft mode can dominate that part in a cell.", "known_error": "These weren't themselves checked against measurements. In 356 oxide cells both constants were a median 2% above those of a method in VASP, whose static constant erred by about 25% against measured oxides. That one was 1.6 to 1.8 times too high for five of nine films with much La or Zr, and only 0.4 to 0.6 of the four highest measured constants, those of Nb₂O₅, SrTa₂O₆, LaLuO₃ and a bismuth borate.", "electronic_dielectric_constant": 2.42, "static_dielectric_constant": 5.43, "mean_born_charges_e": {"Al": 2.84, "B": 2.15, "O": -1.6, "P": 3.51}}, "run_times": ["r²SCAN+rVV10 relaxation, perturbation theory with a field and Allen–Feldman sums in our DFT code (101 atoms): 334 s on 16 vCPUs (AMD EPYC)."]}